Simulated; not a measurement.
{"formula": "TbCo12B6", "space_group": "R-3m", "property": "orbital make-up of the electronic states", "method": {"name": "r²SCAN, with Löwdin's projections of the states", "program": "our DFT code", "known_error": "In our tests on 61 crystals, our DFT code and VASP agreed within 0.05 eV on a centre and 1 point on a share nine times in ten, but another choice of orbitals often changes a share by 10 to 60% of itself, and typically moves a centre by 0.1 eV, or by 0.3 for an early metal's d and 0.7 for a metal's p."}, "notes": ["Our DFT code projects the states on free atoms' orbitals, made orthogonal by Löwdin's method, and our own script averages over energy, so counts and shares are approximate.", "A shell's centre is the mean energy of the middle 80% of its filled states, over all its element's atoms, and its marks are the means around their 10% and 90% points. Its count includes its share of the bonds, so a formally empty shell has one too.", "Energies are from the Fermi level, and states are counted down to −12 eV, or −17 for Tb 5d and B 2p. A shell may have gaps between its marks, so its centre is a mean and needn't be a level. Weight in a distant band can pull a mark far out, and the centre too.", "Densities of states are of both spins, and are converged to about 5%, except beside narrow peaks and in dips. Those at the Fermi level are averaged over about 0.1 eV, so beside a steep edge they take in its tail.", "The rest of the states lies in shells that aren't named, such as most elements' outer s, or in no orbital, as between the atoms. Most metals' empty p shells aren't projected on, so their neighbours' counts and shares take in part of that weight.", "The d shell of Tb is wide enough to take in part of the neighbours' states, so its weight in the filled states and at the Fermi level can be too high.", "The remaining notes are on the crystal's structure and ground state.", "Tb is calculated as trivalent, with its 4f electrons held in the core, so their moment and levels are left out. Its PAW file is pslibrary's, regenerated with an added f projector that was set by agreement with VASP.", "r²SCAN puts the magnetic metals Cr, Fe and Co too low in energy beside many of their compounds, so one that has been made can seem unstable, most of all where that element is among its competing phases.", "r²SCAN can give a metal moments that are too large, or that the real one lacks, and can choose the wrong order."], "structure": {"cell": {"a": 9.343, "c": 7.357}, "sites": [["Tb", "3a", 0, 0, 0], ["Co", "18g", 0.3674, 0, 0.5], ["Co", "18h", 0.0907, 0.9093, 0.3671], ["B", "18h", 0.1492, 0.8508, 0.6199]], "relaxed_in": "r²SCAN", "starting_structure": "a calculated one from the Materials Project"}, "values": {"filled_shells": {"Tb 5d": {"electrons_per_atom": 2.1, "centre_eV": -3.01, "lower_mark_eV": -7.6, "upper_mark_eV": -0.7}, "Co 3d": {"electrons_per_atom": 7.8, "centre_eV": -2.33, "lower_mark_eV": -4.8, "upper_mark_eV": -0.5}, "B 2p": {"electrons_per_atom": 2.7, "centre_eV": -4.42, "lower_mark_eV": -6.9, "upper_mark_eV": -2.0}}, "states_at_the_fermi_level_per_eV_per_atom": 0.58, "mean_states_per_eV_per_atom_in_ranges_from_the_fermi_level": {"−1.5 to 0 eV": 1.2, "−0.3 to 0 eV": 0.79, "0 to 0.3 eV": 0.48, "0 to 1.5 eV": 0.6}, "shares_at_the_fermi_level_percent": {"Co 3d": 81, "B 2p": 9, "Tb 5d": 2, "the rest": 8}, "states_at_the_fermi_level_per_eV_per_atom_of_its_element": {"Tb 5d": 0.27, "Co 3d": 0.74, "B 2p": 0.16}}, "ground_state": {"method": "r²SCAN", "program": "our DFT code", "energy_above_hull_meV_per_atom": 20, "magnetic_order_without_4f_moments": "ferromagnetic"}, "notes_on_the_results": {"notes": ["Within 1.5 eV of the Fermi level the density of states, per eV and atom and averaged over about 0.1 eV, is highest (1.44) at −1.35 eV. Within 1.5 eV of the Fermi level it is lowest (0.40) at the upper end of that range."]}, "run_times": {"this_property": ["Our DFT code, r²SCAN single point with density of states (19 atoms, 7×7×7 k-mesh, 12×12×12 k-mesh for the density of states, spin-polarised): 82 s on 16 vCPUs (AMD EPYC)."]}}